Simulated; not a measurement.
{"formula": "Cu4CdZnSn2S8", "space_group": "P-42m", "property": "point defect", "of": {"defect": "Fe on Sn's site", "site": ["Sn", "1d", 0.5, 0.5, 0]}, "method": {"name": "r²SCAN supercell at one k-point, searched from several starting structures in PBEsol, corrected for its size, and set against HSE06's band edges", "program": "VASP 6.6.1, with our DFT code for the band edges and the permittivity, and pydefect 0.10.1 for the correction", "known_error": "Twenty-nine levels of Ti to Cu, nearly all in tetrahedral semiconductors, were 0.2 eV from measured ones on average, but both in gaps of over 3.5 eV were 0.8 too high; formation energies were 0.5 eV off for Schottky and Frenkel pairs, nearly all in halides, and a like calculation of neutral oxygen vacancies was 0.8 eV off."}, "notes": ["Only the nearest neighbours are listed, so longer bonds may be left out.", "The remaining notes are on the crystal's structure and ground state.", "r²SCAN puts Cu's and Ag's filled d levels too high, so such a compound's gap is typically 0.6 to 1.1 eV too narrow, and can close."], "caution": "Some of these results are doubtful; see the notes after them.", "structure": {"cell": {"a": 5.488, "c": 10.894}, "sites": [["Cu", "4m", 0, 0.5, 0.256], ["Cd", "1a", 0, 0, 0], ["Zn", "1b", 0.5, 0.5, 0.5], ["Sn", "1c", 0, 0, 0.5], ["Sn", "1d", 0.5, 0.5, 0], ["S", "4n", 0.2569, 0.2569, 0.142], ["S", "4n", 0.2558, 0.2558, 0.6303]], "relaxed_in": "r²SCAN", "starting_structure": "a calculated one from the Materials Project"}, "values": {"host_band_gap_eV": 1.14, "stable_charges": [0, -1], "further_charges_may_be_stable": true, "transition_levels": [{"charges": "0/-1", "above_valence_band_eV": 0.12, "below_conduction_band_eV": 1.02}], "formation_energy_with_fermi_level_at_valence_band_top_eV": {"0": 1.14, "-1": 1.26, "-2": 3.04}, "formation_energy_with_fermi_level_in_mid_gap_eV": 0.69, "growth_for_these_energies": {"favours_the_defect": "most", "chemical_potentials_from_elements_at_0_K_eV": {"Fe": -0.48, "Sn": -0.14}, "in_equilibrium_with": ["the phases into which the crystal would decompose, in its place", "solid SnS from the Materials Project", "solid Cu₃SnS₄ from Alexandria", "solid CuFeS₂ from the Materials Project"]}, "unpaired_electrons": {"0": 4, "-1": 5}}, "ground_state": {"method": "r²SCAN", "program": "our DFT code", "energy_above_hull_meV_per_atom": 10, "magnetic_order": "none"}, "notes_on_the_results": {"notes": ["Charges from +2 to −4 were calculated, in a supercell of 64 atoms whose images lie 11.0 Å apart. There, at one mean-value k-point, away from Γ, VASP relaxed 34 defect structures with PBEsol, and then, with r²SCAN, the best at each charge that the defect held. A relaxation stops, often at its first step in the second functional, once it is predicted to gain under 4 meV more in the first or 8 meV in the second, and that gain is counted. One that runs out of steps may have up to 50 meV left. The size correction (after Kumagai and Oba) uses a static permittivity of 11.0 to 11.5 by axis, from our DFT code's perturbation theory with r²SCAN. That functional gives this crystal a direct gap of only 0.31 eV, so the permittivity is a rough one, from a coarse k-mesh that avoids the points of high symmetry. Of two sites it is on the one that is lowest at a charge of −2, by 0.02 eV in PBEsol. Its other charges were started only there, and on another site its levels may differ.", "Aligned by the mean electrostatic potential, HSE06's valence-band top lies 0.68 eV below r²SCAN's, and its conduction-band bottom 0.12 eV above r²SCAN's, whose gap is 0.33 eV with the supercell's settings. These values leave out spin–orbit coupling, which narrows the ground state's gap by 0.02 eV. Unless it is said below, a deep level stays put while those edges move, so its depth changes by that edge's shift.", "At a charge of 0 the hole has a wide orbital made of the band's own states, so that hole's energy is counted from the valence-band top, and moves with it from r²SCAN to HSE06.", "At a charge of −1, with five unpaired electrons and 80% of the atoms' spin on one Fe, it has 4 S at 2.31 Å, where Sn had 4 S at 2.44 Å. At a charge of 0, with four unpaired electrons and 83% of the atoms' spin on one Fe, it has 4 S at 2.30 Å, where Sn had 4 S at 2.44 Å.", "These energies put the crystal 10 meV per atom above its competing phases of other formulas, which is within the functional's error, so it is taken as level with them, which narrows the chemical potentials' range or fixes them.", "Where Fe has a partly filled d or f shell, its levels are less sure, since r²SCAN misplaces such a shell. At a charge of +2 a state with four unpaired electrons lay lowest in PBEsol, but had some of its charge in a band. So the one that was kept, with no unpaired electrons, may be an excited state, and that charge more stable than it seems.", "With the Fermi level at the valence-band top, the formation energy is 2.38 eV at a charge of +2, 1.28 eV at +1 and 7.45 eV at −4. By these runs those charges are never stable, and in a larger cell the defect may not keep them."]}, "run_times": {"this_property": ["Our DFT code, r²SCAN single point (16 atoms, 36 k-points): 11 s on 4 vCPUs (Intel Xeon).", "Our DFT code, HSE06 single point with band energies (16 atoms, 75 k-points, bands at 4 k-points): 4.2 min on 16 vCPUs (Intel Xeon).", "Our DFT code, r²SCAN single point with band energies (16 atoms, 64 k-points, bands at 4 k-points): 12 s on 4 vCPUs (Intel Xeon).", "Our DFT code, r²SCAN DFPT permittivity and Born charges with their ground state (16 atoms, 32 k-points): 3.0 min on 16 vCPUs (Intel Xeon).", "Our DFT code, r²SCAN DFPT Γ-point phonons with their ground state (16 atoms, 32 k-points): 17 min on 16 vCPUs (Intel Xeon).", "pydefect, finite-size charge corrections, 38 runs: 1 to 4 s each on 4 vCPUs, summing to 89 s.", "Its runs, timed or not, include those on the perfect crystal, and any on an element, but not those behind its hull of competing phases."]}}